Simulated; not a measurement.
{"material": "Pm-3m RuAl(100) on I4/mcm Zr₂Si(001)", "family": "joints between two conductors", "design": {"substrate": "Zr2Si", "film": "RuAl", "fit": 1}, "method": "One abrupt interface between two stoichiometric slabs in vacuum, at 0 K, with the film strained to the substrate. Indices are on the axes of each space group's standard setting. Each crystal was relaxed beforehand in r²SCAN+rVV10 in VASP. The learned potential PET-MAD ranked its faces and endings, and with D3 chose the arrangement, and but for magnetic metals and some other magnets set the film's thinning and inner displacements and each slab's far face, which DFT holds as they are. r²SCAN+rVV10 in our DFT code (PAW, 480 eV, dipole correction) relaxed up to 6 Å on each side of the interface, and the same atoms of each slab alone, for up to three pairs of endings. The values are those of the pair with the highest work of separation less the cost of its two cuts, which is the potential's less what the bare slabs gain in DFT.", "check_against_measurements": {"summary": "The works were compared with published values for 30 pairs. The 6 pairs of solid elements, whose values rest on estimated surface energies, were 0.27 J/m² off (root mean square), but the 24 of a metal on a carbide, nitride or boride, mostly measured as liquid drops and then raised by 28% (the median by which the solid metals' calculated surface energies exceed their liquids' measured surface tensions), were 1.3 J/m² too high on average, and their differences hardly beat predicting none (1.15 against 1.26 J/m²). The work functions of 41 faces, nearly all of elements, were 0.31 eV off, and 0.11 eV too low on average. Works between other compounds, and the distance, are unchecked. About a fifth of the library was added after this comparison: most of its magnets, ordered alloys and semimetals, every crystal of over 24 atoms, and those with Pr, Nd or a noble gas.", "properties": {"work of separation": {"bar": "missed, with an error in a change of 1.18 J/m², against a bar of 0.45 and 1.44 for predicting no change", "least_change_taken_as_resolved": "1.45 J/m²"}, "contact potential": {"bar": "missed, with an error in a change of 0.41 eV, against a bar of 0.30 and 0.82 for predicting no change", "least_change_taken_as_resolved": "0.45 eV"}}}, "warnings": ["Nothing tests how far the two crystals would react in time, or whether this interface could be grown. Other faces, endings or oxygen contents can give very different values."], "substrate": {"formula": "Zr2Si", "space_group": "I4/mcm", "lattice_lengths_A": [6.619, 6.619, 5.284], "face": "(001)", "cells_in_the_ending": 1, "outer_planes_before_relaxing": "Si, Zr₄ at 1.3 Å, Si₂ at 2.6 Å (the cut goes through a plane of Si₂, and leaves it partly filled, with Si)", "on_the_relaxed_bare_face": "each element's outermost atom lies at a depth of 0.0 Å for Si and 1.2 Å for Zr", "bare_work_function_eV": 4.3}, "film": {"formula": "RuAl", "space_group": "Pm-3m", "lattice_lengths_A": [2.979, 2.979, 2.979], "face": "(100)", "cells_in_the_ending": 1, "outer_planes_before_relaxing": "Ru, Al at 1.5 Å, Ru at 3.0 Å", "on_the_relaxed_bare_face": "each element's outermost atom lies at a depth of 0.0 Å for Ru and 1.4 Å for Al", "note": "The lattice lengths are the unstrained crystal's, and the bare levels the strained film's.", "bare_work_function_eV": 4.46}, "fit": "5 cells of RuAl(100) on 1 of Zr₂Si(001), with [02-1] along [100], in 43.8 Å² and 70 atoms; the film is strained by −0.6% and −0.6% in the plane and +0.8% along its normal", "values": {"work_of_separation_J_per_m2": 6.43, "shortest_distance_across_A": 2.35, "contact_potential_eV": 0.16}, "standard_errors": {}, "definitions": {"work_of_separation_J_per_m2": "The energy to part the interface into two relaxed slabs, with the film still strained.", "shortest_distance_across_A": "The shortest distance between an atom of the substrate and one of the film.", "contact_potential_eV": "The film's work function less the substrate's, on the bare faces that join."}, "search": ["the learned potential PET-MAD, with D3's dispersion, relaxed 64 placings of 6 pairs of endings, and has a work of separation of 6.58 J/m² for this one", "Zr₂Si ends, before relaxing and in one cell of its face, in Si, Zr₄ at 1.3 Å, Si₂ at 2.6 Å (the cut goes through a plane of Si₂, and leaves it partly filled, with Si)", "RuAl ends, before relaxing and in one cell of its face, in Ru, Al at 1.5 Å, Ru at 3.0 Å"], "other_endings": ["in the same DFT with Zr₂Si ending in Zr₄, Si₂ at 1.3 Å, Zr₄ at 2.6 Å, which ranks 0.53 J/m² behind: contact potential +0.35 eV and work of separation 5.94 J/m², with a bare work function of 4.11 eV for Zr₂Si and Ru–Zr nearest across (its joined cell's furthest atom, of Ru, moved 0.27 Å)", "in the same DFT with Zr₂Si ending in Si₂, Zr₄ at 1.3 Å, Si₂ at 2.6 Å, which ranks 0.67 J/m² behind: contact potential −0.36 eV and work of separation 5.80 J/m², with a bare work function of 4.82 eV for Zr₂Si and Ru–Si nearest across (its joined cell's furthest atom, of Si, moved 1.79 Å; less sure, for a rearranged joined cell)"], "bonding": "shortest distance across 2.35 Å (Ru–Si, the film's atom first); contacts within 1.17 times their covalent radii and 0.7 Å of both atoms' shortest: Ru–Si 9.1 per nm² at 2.35–2.36 Å, Al–Si 2.3 per nm² at 2.55 Å, Ru–Zr 36.5 per nm² at 2.68–3.05 Å", "structure": {"cell_A": [[6.619, 0.0, 0.0], [0.0, 6.619, 0.0], [0.0, 0.0, 38.4]], "symbols": "Si Zr Zr Zr Zr Si Si Zr Zr Zr Zr Si Si Zr Zr Zr Zr Si Si Zr Zr Zr Zr Si Si Zr Zr Zr Zr Si Al Ru Al Ru Al Ru Al Ru Al Ru Al Ru Al Ru Al Ru Al Ru Al Ru Al Ru Al Ru Al Ru Al Ru Al Ru Al Ru Al Ru Al Ru Al Ru Al Ru", "substrate_atoms": 30, "positions_from_the_learned_potential_A": [[6.62, 0.0, 7.25], [2.23, 5.56, 8.41], [4.39, 1.07, 8.41], [1.06, 2.23, 8.42], [5.55, 4.39, 8.41], [3.31, 3.31, 9.65], [6.62, 0.0, 9.7], [5.57, 2.27, 10.97], [1.05, 4.36, 10.96], [4.35, 5.57, 10.97], [2.26, 1.05, 10.97], [0.0, 6.62, 12.33], [3.31, 3.31, 12.29], [2.27, 5.58, 13.63], [4.35, 1.04, 13.63], [1.04, 2.27, 13.63], [5.58, 4.35, 13.63], [3.31, 3.31, 14.91], [6.62, 0.0, 14.92], [5.58, 2.28, 16.24], [1.04, 4.34, 16.23], [4.34, 5.58, 16.24], [2.27, 1.04, 16.24], [0.0, 6.62, 17.51], [3.31, 3.31, 17.56], [2.31, 5.43, 19.02], [4.3, 1.19, 19.01], [1.19, 2.31, 19.02], [5.42, 4.3, 19.02], [6.61, 0.0, 19.93], [2.64, 5.29, 31.15], [3.3, 3.31, 29.87], [2.64, 5.29, 28.32], [3.3, 3.31, 26.86], [2.63, 5.29, 25.37], [3.3, 3.31, 23.86], [2.63, 5.24, 22.39], [3.31, 3.31, 20.61], [3.96, 1.32, 31.15], [4.62, 5.96, 29.87], [3.96, 1.32, 28.32], [4.63, 5.96, 26.86], [3.97, 1.33, 25.37], [4.61, 5.96, 23.89], [3.98, 1.38, 22.39], [4.58, 5.97, 20.92], [6.61, 6.62, 31.15], [0.65, 4.63, 29.87], [6.61, 6.62, 28.32], [0.65, 4.63, 26.86], [6.61, 6.62, 25.37], [0.65, 4.62, 23.88], [6.61, 0.0, 22.49], [0.65, 4.59, 20.93], [1.31, 2.64, 31.15], [1.98, 0.66, 29.87], [1.32, 2.65, 28.32], [1.98, 0.66, 26.86], [1.32, 2.64, 25.37], [2.0, 0.66, 23.89], [1.37, 2.63, 22.4], [2.03, 0.65, 20.93], [5.29, 3.97, 31.15], [5.95, 1.98, 29.87], [5.29, 3.97, 28.32], [5.95, 1.98, 26.86], [5.28, 3.98, 25.37], [5.96, 2.0, 23.89], [5.24, 3.99, 22.39], [5.96, 2.03, 20.93]], "relaxed_positions_A": [[6.62, 0.0, 7.25], [2.23, 5.56, 8.41], [4.39, 1.07, 8.41], [1.06, 2.23, 8.42], [5.55, 4.39, 8.41], [3.31, 3.31, 9.65], [6.62, 0.0, 9.7], [5.57, 2.27, 10.97], [1.05, 4.36, 10.96], [4.35, 5.57, 10.97], [2.26, 1.05, 10.97], [0.0, 6.62, 12.33], [3.31, 3.31, 12.29], [2.27, 5.58, 13.63], [4.35, 1.04, 13.63], [1.04, 2.27, 13.63], [5.58, 4.35, 13.63], [3.31, 3.31, 14.92], [6.62, -0.0, 14.93], [5.58, 2.28, 16.21], [1.04, 4.34, 16.21], [4.34, 5.58, 16.21], [2.28, 1.04, 16.21], [-0.0, 6.62, 17.53], [3.31, 3.31, 17.57], [2.28, 5.44, 19.04], [4.33, 1.17, 19.03], [1.17, 2.28, 19.03], [5.44, 4.33, 19.03], [6.62, -0.0, 20.01], [2.64, 5.29, 31.27], [3.31, 3.31, 29.99], [2.64, 5.29, 28.43], [3.31, 3.31, 26.97], [2.64, 5.29, 25.47], [3.31, 3.31, 23.96], [2.63, 5.23, 22.46], [3.31, 3.31, 20.67], [3.97, 1.32, 31.27], [4.63, 5.96, 29.99], [3.97, 1.32, 28.43], [4.63, 5.96, 26.97], [3.97, 1.33, 25.47], [4.61, 5.96, 23.97], [3.99, 1.39, 22.46], [4.57, 5.97, 20.98], [6.62, 6.62, 31.27], [0.66, 4.63, 29.99], [6.62, 6.62, 28.43], [0.66, 4.63, 26.97], [6.62, 6.62, 25.46], [0.65, 4.62, 23.97], [6.62, -0.0, 22.57], [0.65, 4.57, 20.98], [1.32, 2.65, 31.27], [1.98, 0.66, 29.99], [1.32, 2.65, 28.43], [1.98, 0.66, 26.97], [1.33, 2.64, 25.47], [2.0, 0.65, 23.97], [1.38, 2.63, 22.46], [2.04, 0.65, 20.98], [5.29, 3.97, 31.27], [5.95, 1.99, 29.99], [5.29, 3.97, 28.43], [5.95, 1.99, 26.97], [5.29, 3.98, 25.47], [5.96, 2.0, 23.97], [5.23, 3.99, 22.46], [5.97, 2.05, 20.98]], "largest_force_eV_per_A": 0.021}, "run_times": ["structure search with the learned potential PET-MAD and D3 (70 atoms): 114 s on 16 vCPUs (AMD EPYC).", "r²SCAN+rVV10 relaxation of a slab in our DFT code, 7 runs (30 to 70 atoms): 52 to 201 s each on 16 vCPUs (AMD EPYC, Intel Xeon).", "r²SCAN+rVV10 single point of a slab in our DFT code, 7 runs (30 to 70 atoms): 33 to 160 s each on 16 vCPUs (Intel Xeon)."]}